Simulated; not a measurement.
{"formula": "BaNb2F11", "space_group": "Ibam", "property": "plasma frequency and Fermi velocity", "method": {"name": "r²SCAN", "program": "The DFT code and BoltzTraP2 26.3.1", "known_error": "In our tests on 28 metals, its plasma frequencies missed the measured ones by 13% in the median and were mostly too high, most of all in the magnets Fe and FeSn, at 1.7 and 2.6 times the measured."}, "notes": ["BoltzTraP2 interpolated the bands from 531 irreducible k-points. The sums over the Fermi surface are at 300 K, without spin–orbit coupling. The plasma frequency is Drude's, unscreened. All electrons are taken to have one mean free path λ, which isn't calculated. Correlations that make electrons heavier are left out.", "These are the figures of the magnetic order that is given, and can change much with that order.", "The remaining notes are on the crystal's structure and ground state.", "Without a U, r²SCAN can turn an insulating oxide or halide with moments into a metal.", "r²SCAN can give a metal moments that are too large, or that the real one lacks, and can choose the wrong order."], "caution": "Some of these results are doubtful; see the notes after them.", "structure": {"cell": {"a": 7.696, "b": 10.136, "c": 12.106}, "sites": [["Ba", "4a", 0, 0, 0.25], ["Nb", "8j", 0.1287, 0.3211, 0], ["F", "4d", 0.5, 0, 0], ["F", "8j", 0.1379, 0.7161, 0], ["F", "16k", 0.0948, 0.1978, 0.1205], ["F", "16k", 0.247, 0.0769, 0.3896]], "relaxed_in": "r²SCAN", "starting_structure": "a calculated one from the Alexandria database"}, "values": {"plasma_frequency_eV": 0.38, "rms_fermi_velocity_1e5_m_per_s": 1.18, "resistivity_times_mean_free_path_1e-16_ohm_m2": 423, "lowest_plasma_frequency_eV": 0.05, "highest_plasma_frequency_eV": 0.59, "resistivity_times_mean_free_path_along_best_axis_1e-16_ohm_m2": 181, "resistivity_times_mean_free_path_along_worst_axis_1e-16_ohm_m2": null, "spin_polarisation_of_current_percent": 100}, "ground_state": {"method": "r²SCAN", "program": "dft", "energy_above_hull_meV_per_atom": 51, "magnetic_order": "ferromagnetic", "kind_of_order_is_decided_in_this_method": false}, "notes_on_the_results": {"notes": ["The plasma frequency is 0.59 eV along b, 0.28 along a and 0.05 along c, with a root mean square of 0.38.", "The resistivity times λ is 181 × 10⁻¹⁶ Ω m² along b, 662 along a and 17000 along c, with a harmonic mean of 423. A product of over 999 isn't given as a value, since it is only rough, and the k-mesh's noise can make it far too low.", "The mean plasma frequency is 0.38 eV for the majority spin and 0.00 eV for the minority spin, which add in squares. In these sums the two spins have 0.07 and 0.00 states per eV and atom. With one relaxation time, the current's spin polarisation is 100%, in favour of the majority spin.", "A plasma frequency under 0.2 eV may be mostly the k-mesh's noise.", "In this method it has few carriers, whose number rests on a slight overlap of the bands, so these figures are only rough.", "The remaining notes are on the crystal's structure and ground state.", "The magnetic order is undecided, since the lowest states are too close to rank with confidence."]}, "run_times": {"this_property": ["r²SCAN single point with band energies, 7 runs (28 atoms, 240 k-points, spin-polarised): from 62 s (bands at 102 k-points) to 2.7 min (bands at 320 k-points) on 16 vCPUs, summing to 14 min.", "BoltzTraP2, band interpolation and Boltzmann transport, 4 runs (28 atoms, 6 bands): from 3 s (102 irreducible k-points) to 5 s (195 irreducible k-points) on 4 vCPUs (AMD EPYC), summing to 16 s.", "Together these used 3.6 vCPU-hours."]}}